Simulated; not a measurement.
{"formula": "C13H10N4O", "space_group": "P-1", "property": "band gap", "method": {"name": "HSE06, without phonons or spin–orbit coupling, but for the values that name the coupling", "program": "dft", "known_error": ""}, "notes": ["HSE06's band edges were sought on its k-mesh, at points where the ground state's bands lie at or near their edges, and where its own levels pointed to a narrower gap. So a place that symmetry doesn't fix is usually taken from those bands, and is only rough.", "Coordinates of k are in the reciprocal axes of the conventional cell."], "structure": {"cell": {"a": 4.747, "b": 8.028, "c": 14.185, "alpha": 78.48, "beta": 85.68, "gamma": 77.82}, "sites": [["C", "2i", 0.0121, 0.5011, 0.2993], ["C", "2i", 0.024, 0.5987, 0.2046], ["C", "2i", 0.1519, 0.1582, 0.9242], ["C", "2i", 0.2123, 0.449, 0.6373], ["C", "2i", 0.2307, 0.8432, 0.7447], ["C", "2i", 0.2504, 0.2401, 1.0003], ["C", "2i", 0.2593, 0.3663, 0.3032], ["C", "2i", 0.3422, 0.7497, 0.3905], ["C", "2i", 0.3594, 0.706, 0.8119], ["C", "2i", 0.358, 0.8766, 0.652], ["C", "2i", 0.3863, 0.2266, 0.372], ["C", "2i", 0.4239, 0.2094, 0.7695], ["C", "2i", 0.4245, 0.3064, 0.6708], ["H", "2i", 0.0298, 0.9247, 0.7635], ["H", "2i", 0.0744, 0.8515, 0.0649], ["H", "2i", 0.1149, 0.3671, 0.003], ["H", "2i", 0.2232, 0.52, 0.5641], ["H", "2i", 0.2428, 0.1562, 0.0709], ["H", "2i", 0.2821, 0.0294, 0.9233], ["H", "2i", 0.2511, 0.9837, 0.5993], ["H", "2i", 0.2805, 0.2026, 0.4424], ["H", "2i", 0.278, 0.6689, 0.8847], ["H", "2i", 0.4709, 0.2591, 0.9836], ["O", "2i", 0.3796, 0.91, 0.1979], ["N", "2i", 0.1537, 0.7919, 0.4431], ["N", "2i", 0.1806, 0.2586, 0.827], ["N", "2i", 0.2499, 0.5374, 0.1511], ["N", "2i", 0.3918, 0.3956, 0.2128]], "relaxed_in": "r²SCAN+rVV10", "starting_structure": "a measured one from the Crystallography Open Database"}, "values": {"band_gap_eV": 2.98, "gap_type": "indirect, but nearly direct", "valence_top_at": "near k = (0.32, 0.23, −0.25)", "conduction_bottom_at": "zone-boundary point k = (0.5, 0.5, 0.5)", "least_direct_gap_eV": 2.99, "least_direct_gap_at": "zone-boundary point k = (0.5, 0.5, 0.5)", "band_gap_with_spin_orbit_eV": 2.98}, "ground_state": {"method": "r²SCAN+rVV10", "program": "dft", "energy_above_hull_meV_per_atom": 234, "band_gap_eV": 2.38, "magnetic_order": "none"}, "notes_on_the_results": {"notes": ["Spin–orbit coupling doesn't change the gap in r²SCAN on this structure, and so is taken not to change HSE06's.", "The remaining notes are on the crystal's structure and ground state.", "Its volume ends 7% smaller than in the measured structure from which it began. The calculation leaves out thermal and zero-point expansion."]}, "run_times": {"this_property": ["HSE06 single point with band energies (56 atoms, 24 k-points, bands at 5 k-points): 60 s on 32 vCPUs (Intel Xeon).", "r²SCAN single point, 2 runs (56 atoms): 12 s (24 k-points) and 16 s (96 k-points) on 16 vCPUs.", "r²SCAN single point with band energies, 2 runs (56 atoms, 24 k-points): 22 s (bands at 60 k-points) and 43 s (bands at 88 k-points) on 16 vCPUs (Intel Xeon).", "r²SCAN+SOC single point with band energies (56 atoms, 24 k-points, with a search for the band edges over many further k-points): 31 s on 16 vCPUs (Intel Xeon).", "Together these used 65 vCPU-minutes.", "Of these, the runs added for a study of the band edges with spin–orbit coupling (methods run: r²SCAN, r²SCAN+SOC) used 33 vCPU-minutes.", "A calculation may also rest on runs that weren't added for it."]}}